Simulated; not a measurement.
{"formula": "Ca2RuOsO6", "space_group": "P2_1/m", "property": "magnetic ground state among collinear orders", "method": {"name": "r²SCAN", "program": "dft", "known_error": "On oxides and halides that come out as metals without a U in our tests, it told rightly whether a magnet has a net moment or is an antiferromagnet in 25 of 44, and gave moments to 32 of 38 that have no magnetic order. Its competing phases and elements may have used any of our builds. Put on one zero, their energies agreed within 0.13 meV per atom in nine of ten, but about one magnetic run in fifty ended in another state."}, "notes": ["The moments are spins alone, and a site's is that within a sphere whose radius is about 0.4 of its atom's shortest bond. That holds only a third to three quarters of a 4d or 5d ion's spin.", "A label such as O1 counts that element's sites, in the structure's order.", "The values with spin–orbit coupling rest on a further run, with no atom moved and the spins started along c. All the others leave it out.", "Without a U, r²SCAN can turn an insulating oxide or halide with moments into a metal.", "The magnetic orders were compared without spin–orbit coupling, which is strong on Ru and Os, and can change which is lowest.", "r²SCAN can give a metal moments that are too large, or that the real one lacks, and can choose the wrong order."], "caution": "Some of these results are doubtful; see the notes after them.", "structure": {"cell": {"a": 5.355, "b": 7.647, "c": 5.6, "beta": 90}, "sites": [["Ca", "2e", 0.0172, 0.25, 0.5653], ["Ca", "2e", 0.4835, 0.25, 0.0585], ["Ru", "2a", 0, 0, 0], ["Os", "2d", 0.5, 0, 0.5], ["O", "2e", 0.5995, 0.25, 0.4703], ["O", "2e", 0.9071, 0.25, 0.9745], ["O", "4f", 0.2, 0.0487, 0.3058], ["O", "4f", 0.3103, 0.0496, 0.794]], "relaxed_in": "r²SCAN", "starting_structure": "a calculated one from the Open Quantum Materials Database"}, "values": {"magnetic_order": "ferromagnetic", "kind_of_order_is_decided_in_this_method": true, "net_moment_μB_per_formula_unit": 4.0, "magnetisation_T": 0.41, "site_moments_μB": {"Ru": 0.88, "Os": 1.18, "O1": 0.15, "O2": 0.2, "O3": 0.15, "O4": 0.15}, "spin_polarisation_at_fermi_level_percent": -99, "whole_band_gap_of_the_insulating_spin_eV": 1.55, "with_spin_orbit": {"sizes_of_spin_moments_μB": {"Ru": 0.88, "Os": 1.11, "O": 0.15}, "net_spin_moment_μB_per_formula_unit": 3.87}, "without_it_on_the_same_k_points": {"sizes_of_spin_moments_μB": {"Ru": 0.88, "Os": 1.18, "O": 0.16}, "net_spin_moment_μB_per_formula_unit": 4.0}, "list_of_orders": [{"order": "parallel spins", "energy_meV_per_magnetic_atom": 0}, {"order": "spins opposed in none of the Ru–Ru pairs at 3.82 Å, none of the Os–Os pairs at 3.82 Å, 1/4 of the Os–Ru pairs at 3.87 Å and half of the Ru–Ru pairs at 5.35 Å", "energy_meV_per_magnetic_atom": 12.3}, {"order": "spins opposed in half of the Ru–Ru pairs at 3.82 Å, half of the Os–Os pairs at 3.82 Å, none of the Os–Ru pairs at 3.87 Å and none of the Ru–Ru pairs at 5.35 Å", "energy_meV_per_magnetic_atom": 15.9}, {"order": "Os opposed to Ru (spins opposed in none of the Ru–Ru pairs at 3.82 Å, none of the Os–Os pairs at 3.82 Å, all of the Os–Ru pairs at 3.87 Å and none of the Ru–Ru pairs at 5.35 Å) (0.5 μB on Ru)", "energy_meV_per_magnetic_atom": 75}]}, "ground_state": {"method": "r²SCAN", "program": "dft", "energy_above_hull_meV_per_atom": 23}, "notes_on_the_results": {"notes": ["By their coarse meshes of k-points, the list's energies can be several meV off.", "The polarisation is averaged over about 0.1 eV, and is negative since it favours the minority spin.", "The pairs that O bridges at over 140° are Os–O–Os at 3.82 Å (147°); Ru–O–Ru at 3.82 Å (150°); and Os–O–Ru at 3.87 Å (148°).", "This is the lowest state found from 27 collinear starts. The list's distances and energies, per Ru or Os atom, are from rougher runs with fewer k-points, on the structure relaxed from parallel spins. With the two compared states relaxed and with the full k-points, the best other state of short period (spins opposed in none of the Ru–Ru pairs at 3.82 Å, none of Os–Os at 3.82 Å, half of Os–Ru at 3.87 Å and none of Ru–Ru at 5.35 Å) lies 23 meV per Ru or Os atom higher. An order that turns over less often, as with two layers up and two down, or unevenly, as with one spin in four, lies closer to parallel spins, at +9.5 meV per Ru or Os atom with the full k-points, but isn't counted as the best other state. At least one more order whose period is longer than the shortest in its direction lies closer too, and isn't counted either. The list leaves out further states, from +27 up.", "It is a half-metal, with its gap in the majority spin.", "Spin–orbit coupling takes the ground state's density of states at the Fermi level from 0.11 to 0.16 per eV per atom."]}}